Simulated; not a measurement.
{"series": "the O 1s line of O that is bonded to one Hf and one Si at an interface, from that of the amorphous HfO₂ there, by the stack", "what_changes": "the stack, and the atom's own place and strain", "about": "These values are gathered from the members' own records, and the series may have further members that aren't given here. A pair of members is compared in the methods that have both. The methods disagree on it if two put it in opposite orders, each by more than any stated margin, and it's otherwise too close to tell if one is within that margin. Signs are counted likewise. A percentage is null where the mean size is within the margin. Agreement between methods doesn't show that they're right.", "quantities": [{"quantity": "its shift, in eV", "methods_and_checks": [{"for": ["O110 in a stack of HfO₂ on Si(001), 1.0 Å into the amorphous HfO₂ from interface 1"], "about": "XPS binding energies by ΔSCF in VASP 6.6.1, with plane waves to 420 eV and PAW potentials, in the screened hybrid HSE06, the meta-GGA r²SCAN and the GGA PBEsol, each self-consistent. A binding energy is the total energy with one core electron taken from one atom, less the ground state's, with the atoms held. The valence electrons relax about the hole. The hole is spherical and has no spin, and the other core electrons are frozen, so there are no multiplets, spin–orbit splittings, satellites or widths. The structures were relaxed beforehand in our DFT code's HSE06. The runs have the one k-point (¼, ¼, ¼). The electron leaves the cell, and the hole's periodic images are removed by this study's own solution of Komsa and Pasquarello's model, with the layers' calculated optical permittivities. That leaves a lone hole at its nearest interface, with the thick layer on each side going on for ever, and with any layer of under 8.5 Å between them as it is. No layer has free carriers. Each binding energy is calculated as a difference from the same line in a gas, and put on an absolute scale by the measured O 1s at 539.9 eV in H₂O (as given in Huang, J. Chem. Theory Comput., 20, 7990, 2024). A shift uses no measured value. The valence edge of Si is its bulk's, at the layer's middle in the clean stack, in each functional's own bands, and a crystal's includes spin–orbit coupling. Its distance from this cell's last filled level is our DFT code's, with r²SCAN's for PBEsol. A measurement from the Fermi level is higher by that level's height over the edge. Against measurements, this study's HSE06 values (r²SCAN's at metals) were off on average by 0.32 eV (28.4%) in 55 shifts of atoms at interfaces or defects (with the right sign in 50 of the 51 of 0.3 eV or more), 0.33 eV (12.1%) in 16 shifts between layers (with the right sign in 16 of the 16 of 0.3 eV or more) and 0.42 eV (42% of a typical shift of 1 eV) in 38 lines counted from another element's or from a metal's Fermi level. Our marks are 25% with nine right signs in ten for each of the first two groups, and 0.5 eV for the third. By those, the first misses. Without GeO₂'s values, whose miss led us to change Ge's PAW file, the first group was 0.29 eV (26.6%) off, and the first misses. 49 more measured values have no calculated one. A measured peak's assignment to a bonding is itself often inferred, and some were measured on another shell, as Ga's and Ge's 3d. Of the shifts in the first two groups, O's 12 were 0.50 eV (32.1%) off. As a test of the frozen core, HSE06's shifts between gas molecules were set against all-electron ΔSCF in PySCF: O 1s was, on average over 15 shifts, 0.02 eV (1%) off. Each value is one atom's, in one small model, and atoms of one bonding differ by a few tenths of an eV in a glass. The core is frozen but for the hole."}, {"for": ["O192 in a stack of amorphous HfO₂ on amorphous SiO₂ (model 2), 0.7 Å into the amorphous HfO₂ from interface 2", "O216 in a stack of amorphous HfO₂ on amorphous SiO₂, 0.6 Å into the amorphous HfO₂ from interface 2"], "about": "XPS binding energies by ΔSCF in VASP 6.6.1, with plane waves to 420 eV and PAW potentials, in the screened hybrid HSE06, the meta-GGA r²SCAN and the GGA PBEsol, each self-consistent. A binding energy is the total energy with one core electron taken from one atom, less the ground state's, with the atoms held. The valence electrons relax about the hole. The hole is spherical and has no spin, and the other core electrons are frozen, so there are no multiplets, spin–orbit splittings, satellites or widths. The structures were relaxed beforehand in our DFT code's HSE06. The runs have the one k-point (¼, ¼, ¼). The electron leaves the cell, and the hole's periodic images are removed by this study's own solution of Komsa and Pasquarello's model, with the layers' calculated optical permittivities. That leaves a lone hole at its nearest interface, with the thick layer on each side going on for ever, and with any layer of under 8.5 Å between them as it is. No layer has free carriers. Each binding energy is calculated as a difference from the same line in a gas, and put on an absolute scale by the measured O 1s at 539.9 eV in H₂O (as given in Huang, J. Chem. Theory Comput., 20, 7990, 2024). A shift uses no measured value. The valence edge of amorphous HfO₂ is its bulk's, at the layer's middle in the clean stack, in each functional's own bands, and a crystal's includes spin–orbit coupling. Its distance from this cell's last filled level is our DFT code's, with r²SCAN's for PBEsol. A measurement from the Fermi level is higher by that level's height over the edge. Against measurements, this study's HSE06 values (r²SCAN's at metals) were off on average by 0.32 eV (28.4%) in 55 shifts of atoms at interfaces or defects (with the right sign in 50 of the 51 of 0.3 eV or more), 0.33 eV (12.1%) in 16 shifts between layers (with the right sign in 16 of the 16 of 0.3 eV or more) and 0.42 eV (42% of a typical shift of 1 eV) in 38 lines counted from another element's or from a metal's Fermi level. Our marks are 25% with nine right signs in ten for each of the first two groups, and 0.5 eV for the third. By those, the first misses. Without GeO₂'s values, whose miss led us to change Ge's PAW file, the first group was 0.29 eV (26.6%) off, and the first misses. 49 more measured values have no calculated one. A measured peak's assignment to a bonding is itself often inferred, and some were measured on another shell, as Ga's and Ge's 3d. Of the shifts in the first two groups, O's 12 were 0.50 eV (32.1%) off. As a test of the frozen core, HSE06's shifts between gas molecules were set against all-electron ΔSCF in PySCF: O 1s was, on average over 15 shifts, 0.02 eV (1%) off. Each value is one atom's, in one small model, and atoms of one bonding differ by a few tenths of an eV in a glass. The core is frozen but for the hole."}], "members": [{"member": "O110 in a stack of HfO₂ on Si(001), 1.0 Å into the amorphous HfO₂ from interface 1", "HSE06": -0.02, "r²SCAN": 0.02, "PBEsol": -0.05}, {"member": "O192 in a stack of amorphous HfO₂ on amorphous SiO₂ (model 2), 0.7 Å into the amorphous HfO₂ from interface 2", "HSE06": -0.22, "r²SCAN": -0.15, "PBEsol": -0.15}, {"member": "O216 in a stack of amorphous HfO₂ on amorphous SiO₂, 0.6 Å into the amorphous HfO₂ from interface 2", "HSE06": 0.15, "r²SCAN": 0.19, "PBEsol": 0.11}], "agreement": {"margin": 0.1, "all methods": {"on_each_member's_sign": {"agree": 2, "disagree": 0, "too_close_to_tell": 1}, "on_each_pair's_order": {"agree": 2, "disagree": 0, "too_close_to_tell": 1}}, "r²SCAN against HSE06": {"on_each_member's_sign": {"agree": 2, "disagree": 0, "too_close_to_tell": 1}, "on_each_pair's_order": {"agree": 3, "disagree": 0}, "mean_difference": 0.05, "mean_absolute_difference_as_percent_of_the_mean_size": 38.5, "mean_absolute_difference_in_changes_between_members_as_percent_of_their_mean_size": 8.1}, "PBEsol against HSE06": {"on_each_member's_sign": {"agree": 2, "disagree": 0, "too_close_to_tell": 1}, "on_each_pair's_order": {"agree": 2, "disagree": 0, "too_close_to_tell": 1}, "mean_difference": 0.0, "mean_absolute_difference_as_percent_of_the_mean_size": 35.9, "mean_absolute_difference_in_changes_between_members_as_percent_of_their_mean_size": 29.7}}}]}